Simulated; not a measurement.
{"property": "hyperfine couplings of a paramagnetic defect, as ESR and ENDOR would see them", "host": "4H-SiC", "formula": "SiC", "defect": "an interstitial Co", "symbol": "Co_i", "charge": 1, "spin_S": "1", "method": "Every coupling is calculated by DFT, and not measured, in the plane-wave PAW program VASP 6.6.1 (a patched build), with the tensors as in Szász, Hornos, Marsman and Gali (Phys. Rev. B 88, 075202). Each is under its method's name: the screened hybrid HSE06; DD-PBE0, an unscreened hybrid with a share of 1/ε∞ = 0.151 of exact exchange (with ε∞ from r²SCAN in our DFT code); the meta-GGA r²SCAN; or the GGA PBEsol. With less exact exchange a trapped carrier tends to spread further. The cell has 160 sites, on r²SCAN's lattice from our DFT code, with the Γ point alone, a cutoff of 400 eV and the PAW files C, Co_pv and Si_GW. The starting structure and the spin came from an earlier search over sites, shapes and spins, in r²SCAN and HSE06 in our DFT code. HSE06 relaxed it at that spin, aiming at forces under 0.05 eV/Å. Each method was then made self-consistent at that one structure and spin, from HSE06's orbitals. To show the one k-point's error, which is probably smaller in the hybrids, PBEsol was also run on a 2×2×2 Monkhorst–Pack mesh. The contact term includes VASP's perturbative term for the core's polarisation at C and Co, which VASP finds with a GGA's potential in every method. It leaves out the frozen core's polarisation at Si. No zero-field splitting is given, since this method can't give one for spins on heavier atoms or on separate anions. The calculation is scalar-relativistic, with no spin–orbit coupling, and so has no g shift and no orbital term. It has no vibrations either. Nuclear spins, moments and abundances are from EasySpin's table, after Stone (IAEA INDC(NDS)-0658 and 0650).", "lab_check": "For transition-metal guests' own nuclei, the method missed its check against 28 measured couplings: HSE06's median error in a coupling's size was 39%, with 8 within 30%. DD-PBE0's was 39%, r²SCAN's 51% and PBEsol's 48%. Even the 16 d³ and d⁵ ions of V to Fe, which have little orbital moment, were all too small in size in HSE06, by 30 to 57%. The 5 d⁷ and d⁸ ions of Co, Ni and Cu, whose orbital term is left out, were all too large, by 15 to 216%. For nuclei other than transition-metal guests' own, the method passed its check against 73 measured couplings of 45 centres: HSE06's median error in a coupling's size was 7%, with 65 within 30%. DD-PBE0's was 7%, r²SCAN's 10% and PBEsol's 19%. HSE06's median error in 16 measured quadrupole couplings' sizes was 8%, and 58 of 71 centres had the point group of their source's model. Signs weren't checked, and many of the measured values were read from abstracts or from others' tables. Another 8 measured centres have no finished calculation.", "known_error": "In tests in HSE06 on a few centres, the largest coupling of the atom with the most spin changed by up to 7% in a cell twice as large (5 centres, in SiC, AlN, Si₃N₄ and HfO₂), by up to 3% with a higher cutoff and finer grids (9 centres), and by under 1% when relaxed further (10). In the first two of those tests, weaker couplings changed by up to 11% and 6%. All of those were at the Γ point. For five more centres in smaller cells of InGaZnO₄, In₂O₃ and ZnO, three of them at a mean-value point, the higher cutoff and finer grids changed none by over 4%. In narrower gaps the spin reaches further, and the errors are larger: for Se⁺ in Si, in PBEsol, 512 sites on a mesh changed the nearest Si's coupling by about 20%, and a weaker one by over a factor of two. Each PAW file was tested on a few small radicals or free ions, against all-electron X2C in PySCF in the same functional, with the coupling's operator by our own code. Each isotope below has VASP's error in a for the worst test with s-like spin, and for the worst with pure p or d spin, whose a comes from polarisation alone, where there was such a test. Those errors are percentages of the all-electron HSE06 value, and a positive one lies on the side away from zero. With p or d spin, much of r²SCAN's and PBEsol's difference from HSE06 in a is this error in the core's treatment, so b and the atoms' spins compare the functionals more fairly. The field gradients weren't tested in that way. Quadrupole couplings of B, Zn, Ga, Ge and In may be somewhat off. Searching 47 defects again, with three times the random moves, found a state that was over 0.1 eV lower at 5 of their 154 stable charges (3%), all in oxides.", "definitions": "Couplings are for H = S·A·I, with the state's whole spin S, and include the sign of the isotope's magnetic moment. The isotropic part a is the contact term. The axial part b is half of the dipolar principal value of largest size, so an axial tensor has a + 2b along its axis and a − b across it. At g = 2, 28.0 MHz splits a line by 1 mT. Vzz is the electric field gradient's principal value of largest size, and η is |Vxx − Vyy|/|Vzz|. In the methods other than HSE06, b and Vzz are from the principal values whose axes lie nearest to HSE06's. An atom's spin is the net spin, in electrons, of all the space that is nearer to it than to any other atom, so a vacancy's is shared among its neighbours. The parts by angular momentum are those within its PAW sphere, which misses much of a diffuse orbital and can take in some of a neighbour's. Places are in Å from the defect's middle. They and the axes are in the Cartesian frame of the primitive cell below. A small v is a vacancy.", "notes": ["Spin lies in the d shell of Co. Except in high-spin d⁵ and octahedral d³, the missing orbital term can change its couplings by up to a factor of three, or even their sign.", "A list of an atom's neighbours stops at twelve, so more can lie within its range of lengths."], "structure_in_HSE06": {"in_words": "One Co lies between the sites, with 6 C at 2.12 to 2.29 Å and 6 Si at 2.12 to 2.53 Å.", "atoms_as_element_x_y_z_spin": ["Co 0.00 0.00 0.00 1.69", "C 1.57 0.91 1.10 0.01", "C -0.01 -1.81 1.10 0.01", "C -1.57 0.91 1.10 0.01", "Si 0.00 -1.94 -0.87 0.01", "Si 1.68 0.97 -0.87 0.01", "Si -1.68 0.97 -0.87 0.01", "C 1.54 -0.89 -1.43 0.04", "C 0.00 1.78 -1.43 0.04", "C -1.55 -0.89 -1.43 0.04", "Si 1.58 -0.91 1.75 0.00", "Si 0.00 1.82 1.75 0.00", "Si -1.58 -0.91 1.75 0.00"]}, "spin_on_all_atoms_by_element": {"HSE06": {"C": 0.19, "Co": 1.69, "Si": 0.12}, "DD-PBE0": {"C": 0.23, "Co": 1.62, "Si": 0.15}, "r²SCAN": {"C": 0.26, "Co": 1.59, "Si": 0.15}, "PBEsol": {"C": 0.36, "Co": 1.43, "Si": 0.21}, "PBEsol on the mesh": {"C": 0.36, "Co": 1.43, "Si": 0.2}}, "isotopes": {"⁵⁹Co": {"I": "7/2", "γ/2π_MHz/T": 10.077, "Q_barn": 0.42, "natural_abundance_percent": 100.0, "tests_on_radicals": {"with pure d spin": {"all_electron_a_in_HSE06_MHz": -307, "VASP's_error_percent": {"HSE06": 6, "r²SCAN": 34, "PBEsol": 7}}}}, "¹³C": {"I": "1/2", "γ/2π_MHz/T": 10.708, "natural_abundance_percent": 1.07, "tests_on_radicals": {"with s-like spin": {"all_electron_a_in_HSE06_MHz": 288, "VASP's_error_percent": {"HSE06": 1, "r²SCAN": 9, "PBEsol": 5}}, "with pure p spin": {"all_electron_a_in_HSE06_MHz": 83.2, "VASP's_error_percent": {"HSE06": 5, "r²SCAN": 40, "PBEsol": 19}}, "VASP's_error_in_b_in_HSE06_percent": 3}}, "²⁹Si": {"I": "1/2", "γ/2π_MHz/T": -8.465, "natural_abundance_percent": 4.6832, "tests_on_radicals": {"with s-like spin": {"all_electron_a_in_HSE06_MHz": -416, "VASP's_error_percent": {"HSE06": 1, "r²SCAN": -5, "PBEsol": 2}}, "with pure p spin": {"all_electron_a_in_HSE06_MHz": -145, "VASP's_error_percent": {"HSE06": 3, "r²SCAN": -15, "PBEsol": 8}}, "VASP's_error_in_b_in_HSE06_percent": -1}}}, "about_the_shells": "No symmetry was imposed on the runs. The approximate point group has those of the crystal's operations that keep the nearby atoms within 0.07 Å (0.2 Å in a flexible network, if its bonds match), and the main spins and their couplings within 15%, in HSE06 or on a mesh if one was run. Spins and tensors are averaged over it, since the supercell and its k-point often have less symmetry than the defect. Where they split like nuclei by more than that, the group found is too low. A shell is the nuclei of one element that lie about as far from the defect's middle and whose principal values match within about 5% of the largest, by symmetry or by chance. Its values are their mean, and its place, neighbours and axis are those of one of them. Only the defect's own atoms, those with the most spin and the most strongly coupled are given, and none that lies nearly as close to the defect's image in the next cell. The values are for one frozen structure, whose spin can be gathered on fewer atoms than ESR finds. A real centre that hops or tunnels between like distortions shows their average, and one on another of the host's sites may differ.", "approximate_point_group": "C3v", "shells": [{"nucleus": "⁵⁹Co", "count": 1, "role": "the defect's own and the one with the most spin in HSE06", "place_Å": "0.00 0.00 0.00", "neighbours": "6 C at 2.12 to 2.29 Å and 6 Si at 2.12 to 2.53 Å", "spin_on_each_atom": {"HSE06": 1.691, "DD-PBE0": 1.617, "r²SCAN": 1.592, "PBEsol": 1.433, "PBEsol on the mesh": 1.432}, "spin_in_its_sphere_in_HSE06": {"s": 0.002, "p": 0.007, "d": 1.672}, "isotropic_a_MHz": {"HSE06": -147, "DD-PBE0": -137, "r²SCAN": -131, "PBEsol": -112, "PBEsol on the mesh": -112}, "core's_part_of_a_in_HSE06_MHz": -207, "axial_b_MHz": {"HSE06": -3.12, "DD-PBE0": -2.84, "r²SCAN": -3.35, "PBEsol": -2.01, "PBEsol on the mesh": -2.76}, "principal_values_in_HSE06_MHz": [-153, -144, -144], "axis_of_b_in_HSE06": "0.00 0.00 1.00", "quadrupole_coupling_eQVzz/h_MHz": {"HSE06": -7.73, "DD-PBE0": -6.85, "r²SCAN": -6.31, "PBEsol": -4.94, "PBEsol on the mesh": -6.2}, "η_in_HSE06": 0.0}, {"nucleus": "¹³C", "count": 3, "place_Å": "1.54 -0.89 -1.43", "from_the_nearest_atom_with_the_most_spin_Å": 2.29, "neighbours": "4 Si at 1.89 to 1.95 Å and 1 Co at 2.29 Å", "spin_on_each_atom": {"HSE06": 0.04, "DD-PBE0": 0.046, "r²SCAN": 0.049, "PBEsol": 0.06, "PBEsol on the mesh": 0.061}, "spin_in_its_sphere_in_HSE06": {"s": 0.006, "p": 0.02}, "isotropic_a_MHz": {"HSE06": 20.9, "DD-PBE0": 20.9, "r²SCAN": 22.7, "PBEsol": 19.7, "PBEsol on the mesh": 19.7}, "core's_part_of_a_in_HSE06_MHz": -1.64, "axial_b_MHz": {"HSE06": 3.15, "DD-PBE0": 3.38, "r²SCAN": 3.52, "PBEsol": 3.83, "PBEsol on the mesh": 3.85}, "principal_values_in_HSE06_MHz": [27.2, 17.8, 17.7], "axis_of_b_in_HSE06": "0.69 -0.40 -0.61"}, {"nucleus": "²⁹Si", "count": 3, "place_Å": "3.09 1.79 1.72", "from_the_nearest_atom_with_the_most_spin_Å": 3.96, "neighbours": "4 C at 1.87 to 1.88 Å", "spin_on_each_atom": {"HSE06": 0.015, "DD-PBE0": 0.016, "r²SCAN": 0.018, "PBEsol": 0.019, "PBEsol on the mesh": 0.019}, "spin_in_its_sphere_in_HSE06": {"s": 0.004, "p": 0.01}, "isotropic_a_MHz": {"HSE06": -16.6, "DD-PBE0": -17.1, "r²SCAN": -18.9, "PBEsol": -17.4, "PBEsol on the mesh": -17.6}, "axial_b_MHz": {"HSE06": -1.85, "DD-PBE0": -2.02, "r²SCAN": -2.12, "PBEsol": -2.35, "PBEsol on the mesh": -2.27}, "principal_values_in_HSE06_MHz": [-20.3, -14.8, -14.8], "axis_of_b_in_HSE06": "0.84 0.48 0.25"}, {"nucleus": "¹³C", "count": 3, "place_Å": "-0.01 -1.81 1.10", "from_the_nearest_atom_with_the_most_spin_Å": 2.12, "neighbours": "4 Si at 1.87 to 1.98 Å and 1 Co at 2.12 Å", "spin_on_each_atom": {"HSE06": 0.009, "DD-PBE0": 0.015, "r²SCAN": 0.017, "PBEsol": 0.029, "PBEsol on the mesh": 0.028}, "spin_in_its_sphere_in_HSE06": {"s": 0.003, "p": 0.003}, "isotropic_a_MHz": {"HSE06": 11.2, "DD-PBE0": 11.6, "r²SCAN": 12.4, "PBEsol": 11.6, "PBEsol on the mesh": 11.8}, "core's_part_of_a_in_HSE06_MHz": -0.06, "axial_b_MHz": {"HSE06": 2.27, "DD-PBE0": 2.42, "r²SCAN": 2.48, "PBEsol": 2.78, "PBEsol on the mesh": 2.76}, "principal_values_in_HSE06_MHz": [15.7, 9.08, 8.78], "axis_of_b_in_HSE06": "0.00 0.90 -0.43"}, {"nucleus": "²⁹Si", "count": 3, "place_Å": "1.58 -0.91 1.75", "from_the_nearest_atom_with_the_most_spin_Å": 2.52, "neighbours": "4 C at 1.86 to 1.93 Å and 1 Co at 2.52 Å", "spin_on_each_atom": {"HSE06": 0.002, "DD-PBE0": 0.002, "r²SCAN": 0.002, "PBEsol": 0.004, "PBEsol on the mesh": 0.003}, "spin_in_its_sphere_in_HSE06": {"s": 0.002, "p": 0.003}, "isotropic_a_MHz": {"HSE06": -6.9, "DD-PBE0": -7.13, "r²SCAN": -7.37, "PBEsol": -7.82, "PBEsol on the mesh": -7.54}, "axial_b_MHz": {"HSE06": -0.86, "DD-PBE0": -0.84, "r²SCAN": -0.83, "PBEsol": -0.81, "PBEsol on the mesh": -0.84}, "principal_values_in_HSE06_MHz": [-8.63, -6.56, -5.52], "axis_of_b_in_HSE06": "0.66 -0.38 0.65"}, {"nucleus": "²⁹Si", "count": 3, "place_Å": "-1.54 -0.89 -3.34", "from_the_nearest_atom_with_the_most_spin_Å": 3.78, "neighbours": "4 C at 1.88 to 1.90 Å", "spin_on_each_atom": {"HSE06": 0.009, "DD-PBE0": 0.01, "r²SCAN": 0.01, "PBEsol": 0.013, "PBEsol on the mesh": 0.012}, "spin_in_its_sphere_in_HSE06": {"s": 0.002, "p": 0.003, "d": 0.001}, "isotropic_a_MHz": {"HSE06": -6.52, "DD-PBE0": -7.08, "r²SCAN": -7.45, "PBEsol": -8.31, "PBEsol on the mesh": -7.24}, "axial_b_MHz": {"HSE06": -0.68, "DD-PBE0": -0.74, "r²SCAN": -0.78, "PBEsol": -0.8, "PBEsol on the mesh": -0.82}, "principal_values_in_HSE06_MHz": [-7.89, -5.99, -5.68], "axis_of_b_in_HSE06": "-0.18 -0.10 0.98"}, {"nucleus": "²⁹Si", "count": 3, "place_Å": "0.00 -1.94 -0.87", "from_the_nearest_atom_with_the_most_spin_Å": 2.12, "neighbours": "4 C at 1.81 to 1.98 Å and 1 Co at 2.12 Å", "spin_on_each_atom": {"HSE06": 0.006, "DD-PBE0": 0.009, "r²SCAN": 0.009, "PBEsol": 0.015, "PBEsol on the mesh": 0.015}, "spin_in_its_sphere_in_HSE06": {"s": -0.001, "p": 0.009, "d": -0.004}, "isotropic_a_MHz": {"HSE06": 4.36, "DD-PBE0": 4.56, "r²SCAN": 1.83, "PBEsol": 4.79, "PBEsol on the mesh": 4.68}, "axial_b_MHz": {"HSE06": 0.73, "DD-PBE0": 0.82, "r²SCAN": 0.89, "PBEsol": 1.01, "PBEsol on the mesh": 1.01}, "principal_values_in_HSE06_MHz": [5.81, 3.89, 3.37], "axis_of_b_in_HSE06": "0.00 1.00 -0.07"}, {"nucleus": "¹³C", "count": 6, "place_Å": "-1.54 2.66 -3.95", "from_the_nearest_atom_with_the_most_spin_Å": 5.01, "neighbours": "4 Si at 1.88 to 1.90 Å", "spin_on_each_atom": {"HSE06": 0.002, "DD-PBE0": 0.003, "r²SCAN": 0.003, "PBEsol": 0.004, "PBEsol on the mesh": 0.005}, "spin_in_its_sphere_in_HSE06": {"p": 0.001}, "isotropic_a_MHz": {"HSE06": 1.41, "DD-PBE0": 1.61, "r²SCAN": 1.83, "PBEsol": 2.11, "PBEsol on the mesh": 1.83}, "core's_part_of_a_in_HSE06_MHz": -0.05, "axial_b_MHz": {"HSE06": 0.2, "DD-PBE0": 0.21, "r²SCAN": 0.22, "PBEsol": 0.25, "PBEsol on the mesh": 0.32}, "principal_values_in_HSE06_MHz": [1.81, 1.25, 1.17], "axis_of_b_in_HSE06": "0.51 -0.41 0.76"}], "agreement_between_methods": {"about": "Each is against HSE06. The overlap is 1 − Σ|s − s′|/Σ(|s| + |s′|) over all atoms, and is 1 where their spins are the same. The counts and the mean are over the shells above that have a principal value of 5 MHz or more in HSE06, and the mean is of the changes' sizes, in the principal value whose axis lies nearest to that of HSE06's largest.", "DD-PBE0": {"overlap_of_the_atoms'_spins": 0.96, "shells_with_the_same_sign_of_a": "7 of 7", "same_strongest_shell": true, "mean_change_in_the_largest_principal_value_percent": 5}, "r²SCAN": {"overlap_of_the_atoms'_spins": 0.95, "shells_with_the_same_sign_of_a": "7 of 7", "same_strongest_shell": true, "mean_change_in_the_largest_principal_value_percent": 14}, "PBEsol": {"overlap_of_the_atoms'_spins": 0.87, "shells_with_the_same_sign_of_a": "7 of 7", "same_strongest_shell": true, "mean_change_in_the_largest_principal_value_percent": 13}}, "host_crystal": {"space_group": "P6_3mc", "primitive_cell_Å": ["3.0779 0.0000 0.0000", "-1.5390 2.6655 0.0000", "0.0000 0.0000 10.0772"], "supercell_matrix": [[0, 4, 0], [2, -1, -1], [-5, -2, 0]], "nearest_image_Å": 12.3}, "run_times": ["a rough start in PBEsol or PBEsol+U, an HSE06 relaxation, and the couplings in HSE06 and then in the three other methods, and in PBEsol on a mesh, in VASP (161 atoms): 3,962 s on 16 vCPUs (AMD EPYC)."]}